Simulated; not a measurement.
{"formula": "Zr3MnRh2", "space_group": "P4/mmm", "property": "Bader charges", "method": {"name": "r²SCAN, with Bader's analysis of the density", "program": "our DFT code", "known_error": "In our tests on over 100 crystals, our DFT code's and VASP's mean charges of an element differed by 0.01 e in the median, and by about 0.3 e at most, in perchlorates, where our DFT code's match a calculation with all the electrons."}, "notes": ["Sites are numbered by element in the order of the structure's list, and are given only where an element's atoms differ by 0.05 e or more.", "A Bader charge is not an oxidation state: in a salt it's usually smaller, and in an alloy it also counts how the atoms share the space.", "Our own script averages the atoms' charges, and gives any maximum of the density on a bond between two like atoms of a non-metal or metalloid to those atoms.", "Electrons between the atoms, as in an electride, count as an atom's unless the density has a maximum there.", "The remaining notes are on the crystal's structure and ground state.", "r²SCAN can give a metal moments that are too large, or that the real one lacks, and can choose the wrong order."], "values": {"mean_charges_e": {"Zr": 1.35, "Mn": -0.84, "Rh": -1.61}, "charges_of_unlike_sites_e": {"Zr1": 1.61, "Zr2": 1.22}, "mean_basin_volumes_Å3": {"Zr": 14.8, "Mn": 19.5, "Rh": 22.0}}, "structure": {"cell": {"a": 3.269, "c": 10.107}, "sites": [["Zr", "1a", 0, 0, 0], ["Zr", "2g", 0, 0, 0.3269], ["Mn", "1d", 0.5, 0.5, 0.5], ["Rh", "2h", 0.5, 0.5, 0.1566]], "relaxed_in": "r²SCAN", "starting_structure": "a calculated one from the Alexandria database"}, "ground_state": {"method": "r²SCAN", "program": "our DFT code", "energy_above_hull_meV_per_atom": 59, "magnetic_order": "antiferromagnetic"}, "run_times": {"this_property": ["Our DFT code, r²SCAN single point with Bader charges (12 atoms, 484 k-points, spin-polarised): 28 s on 16 vCPUs (AMD EPYC)."]}}